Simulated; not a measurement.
{"fragment": "CH2", "formula": "CH2", "covered_by": "CO*, 14 in the cell, or 12.5 a nm²", "face": "Mo(110)", "about": "Part of a network of reactions for the thermal atomic layer deposition of Mo on itself. The slab was cut from the crystal at rev-vdW-DF2's lattice (a = 3.149 Å), and is 6.7 Å thick, with its lowest 50% of atoms held. In rev-vdW-DF2's tests of this slab with Cl, CO and an adatom, a finer k-mesh than the energies' moved an energy of adsorption by up to 0.03 eV (1.5%), a wider cell (where the site was the same) by 0.02 eV (0.8%), and more held layers by 0.02 eV (0.9%), where the percentages are of those energies' mean size. ", "method": "Plane-wave PAW DFT in our DFT code. rev-vdW-DF2 made the structures and vibrations, from starts that learned potentials proposed, and r²SCAN+rVV10, optB88-vdW and RPBE are single points on those structures. optB88-vdW is close kin to rev-vdW-DF2, so their agreement shows little. RPBE has no dispersion, so it binds large fragments too weakly, to the slab and to each other. A star marks what is adsorbed. Energies are electronic, with no zero-point energy unless they say so. PET-MAD ran with D3 dispersion. The slab is Mo64, with its lowest 32 atoms held, in a cell of 1.12 nm² by 22.5 Å, with a dipole correction. Its k-mesh is 2×2 shifted for structures and 3×3 for energies, which are extrapolated from a Gaussian smearing of 0.2 eV. Each energy had a search for lower electronic states. rev-vdW-DF2's also tested for a magnet, and the other methods have spin only where it found one. In a bond or a structure the slab's atoms are marked (s) and the layer's (l), and z is from the slab's highest atom under the layer alone. Atoms count as bonded within 1.22 times the sum of their covalent radii plus 0.1 Å, and hollows of different stacking aren't told apart. Wavenumbers are with the slab held still, so by the reduced mass the stretch of a bond to one of its atoms is too low, by up to about half where that atom is much the lighter. The layer is held still too, so the stretch of a heavy atom's bond to one of its light atoms can be several times too low. The layer's copies are spectators, and whatever the equation names is added to them. Every structure has that same count, which stay whole on the slab but are arranged anew, and its energy is taken against the layer alone, as its own search arranged it, which needn't be the lowest way. What is added can squeeze the spectators into the rest of a small cell, which can cost more than on a wide face at this coverage. Only a metal atom that is added, bare or in a complex, may bond to spectators, and not if one of its ligands is their like. Any other bond to one counts as another species, and so as another step. Whether such a layer would form, or last at a process's temperature, isn't tested here.", "the_layer_alone_in_rev-vdW-DF2": {"copies_by_their_bonds": {"C to 1 Mo": 6, "C to 2 Mo": 4, "C to 3 Mo": 4}}, "known_errors": ["Against 9 binding energies of H, O and small molecules on Ru, Rh and Ir, derived from measurements, the mean absolute error was 0.33 eV (29% of the mean size) in rev-vdW-DF2, 0.49 (43%) in r²SCAN+rVV10, 0.33 (29%) in optB88-vdW and 0.29 (25%) in RPBE. In rev-vdW-DF2, all of them were too strong. RPBE's error is mostly that of NH₃ and two alkanes, which it binds too weakly or not at all. In rev-vdW-DF2, 7 differences between them of over 0.2 eV (0.61 on average) were 25% off, and 100% had the right sign. So rev-vdW-DF2 missed our pass mark (0.2 eV and 25%, with differences under 50% off and 85% right in sign). Trends between faces are barely tested. No measured case had a halogen, a precursor or a large ligand, or was on Mo or a compound.", "That check is of clean faces. Among spectators only two values were checked, water's binding among O on Ru and CO's barrier to burning among O on Rh (with 0.44 of a layer, against the measured 0.5), and the mean absolute error was 0.18 eV (20% of the mean size) in rev-vdW-DF2, 0.33 (37%) in r²SCAN+rVV10, 0.18 (21%) in optB88-vdW and 0.27 (30%) in RPBE. These are too few for a pass.", "A lower arrangement may exist. A fragment that is no step's reactant has seldom had such a start.", "Of 161 random states and tops on covered faces, a search twice as long from another seed found one lower by over 0.1 eV for 29 (18%), by 1.12 eV at most, and only a higher one for 25. It found one for 1 of the 2 that had none.", "In 14 random cases with no spin in the narrower cells, VASP's r²SCAN+rVV10 gave the saddles' heights over their two ends within 0.008 eV of this program's on average (1.0% of their mean size), and 0.04 eV at worst."], "search": "The learned potential PET-MAD relaxed 72 starts, and then 32 changes to the lowest. Some were set aside, as it bonded to a spectator (23 starts); two spectators came within bonding distance (1 start). Another learned potential relaxed the lowest again. DFT relaxed 5 of the proposed structures.", "reaction": "CH4(g) → CH2* + H2(g)", "its_energy_eV": {"covered": {"rev-vdW-DF2": 0.97, "r²SCAN+rVV10": 0.73, "optB88-vdW": 1.2, "RPBE": 2.09, "range": "1.36 eV, 109% of their mean size (0.47 eV without RPBE)", "signs": "agree"}, "clean": {"rev-vdW-DF2": 0.24, "r²SCAN+rVV10": 0.19, "optB88-vdW": 0.3, "RPBE": 0.71}}, "rise_from_the_clean_face_eV": {"rev-vdW-DF2": 0.73, "r²SCAN+rVV10": 0.54, "optB88-vdW": 0.9, "RPBE": 1.38, "range": "0.84 eV, 95% of their mean size (0.36 eV without RPBE)", "signs": "agree"}, "in_rev-vdW-DF2": {"bonded": "C to 3 Mo; H to 1 Mo", "bonded_on_the_clean_face": "C to 3 Mo; H to 1 Mo", "bonds_to_the_slab_Å": {"C1–Mo(s)": [2.12, 2.25, 2.26], "H3–Mo(s)": [2.02]}, "own_bonds_Å": {"C1–H2": 1.1, "C1–H3": 1.15}, "bader_charge_e": -0.57, "bader_charges_e": {"C1": -0.7, "H2": 0.13, "H3": 0.0}, "work_function_eV": {"the_layer_alone": 6.69, "with_it": 6.91}, "wavenumbers_cm-1": "318 401 531 583 611 850 1404 2477 2973", "to_the_nearest_spectators_Å": ["C1–C(l) 2.42", "H2–O(l) 2.44", "C1–C(l) 3.02"], "structure_Å": "C1 0.00 0.00 1.38; H2 0.54 0.00 2.34; H3 -1.07 -0.14 1.76; Mo(s) 1.18 -0.85 -0.16; Mo(s) 0.28 1.75 -0.02; Mo(s) -1.50 -0.76 -0.12; C(l) -0.41 2.34 1.80; O(l) 2.93 -0.10 2.82; C(l) 1.24 -2.74 1.65"}, "run_times": ["a search for a fragment's layers with the learned potential PET-MAD (104 atoms): 2,762 s on 16 vCPUs (AMD EPYC).", "anneals by molecular dynamics, and relaxations with a learned potential, and not DFT (92 atoms): 118 s on one shared H100.", "relaxations with a learned potential, and not DFT, 2 runs (92 to 95 atoms): 1 to 3 s each on one shared H100.", "rev-vdW-DF2 relaxation of a slab in our DFT code, 9 runs (92 to 95 atoms): 63 to 194 s each on 16 vCPUs (AMD EPYC, Intel Xeon).", "rev-vdW-DF2 single point on a slab in our DFT code, with a search for lower electronic states, 3 runs (92 to 95 atoms): 21 to 411 s each on 16 vCPUs (AMD EPYC, Intel Xeon).", "a search for a fragment's poses with the learned potential PET-MAD (67 atoms): 75 s on 16 vCPUs (AMD EPYC).", "a search for a fragment's poses among spectators with the learned potential PET-MAD (95 atoms): 479 s on 16 vCPUs (AMD EPYC).", "r²SCAN+rVV10 single point on a slab in our DFT code, with a search for lower electronic states, 2 runs (92 to 95 atoms): 139 to 145 s each on 16 vCPUs (AMD EPYC).", "optB88-vdW single point on a slab in our DFT code, with a search for lower electronic states, 2 runs (92 to 95 atoms): 37 to 228 s each on 16 vCPUs (AMD EPYC, Intel Xeon).", "RPBE single point on a slab in our DFT code, with a search for lower electronic states, 2 runs (92 to 95 atoms): 37 to 52 s each on 16 vCPUs (AMD EPYC).", "rev-vdW-DF2 force constants of an adsorbate by finite differences in our DFT code (95 atoms): 397 s on 16 vCPUs (AMD EPYC)."]}